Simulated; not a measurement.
{"material": "P2₁/m MoTe₂(001) on P4/mmm TiAlN₂(001) [rock salt (100)]", "family": "joints between two conductors", "design": {"substrate": "TiAlN2", "film": "MoTe2 P2_1/m", "fit": 1}, "method": "One abrupt interface between two stoichiometric slabs in vacuum, at 0 K, with the film strained to the substrate. Indices are on the axes of each space group's standard setting. Each crystal was relaxed beforehand in r²SCAN+rVV10 in VASP. The learned potential PET-MAD ranked its faces and endings, and with D3 chose the arrangement, and but for magnetic metals and some other magnets set the film's thinning and inner displacements and each slab's far face, which DFT holds as they are. r²SCAN+rVV10 in our DFT code (PAW, 480 eV, dipole correction) relaxed up to 6 Å on each side of the interface, and the same atoms of each slab alone, for up to three pairs of endings. The values are those of the pair with the highest work of separation less the cost of its two cuts, which is the potential's less what the bare slabs gain in DFT.", "check_against_measurements": {"summary": "The works were compared with published values for 30 pairs. The 6 pairs of solid elements, whose values rest on estimated surface energies, were 0.27 J/m² off (root mean square), but the 24 of a metal on a carbide, nitride or boride, mostly measured as liquid drops and then raised by 28% (the median by which the solid metals' calculated surface energies exceed their liquids' measured surface tensions), were 1.3 J/m² too high on average, and their differences hardly beat predicting none (1.15 against 1.26 J/m²). The work functions of 41 faces, nearly all of elements, were 0.31 eV off, and 0.11 eV too low on average. Works between other compounds, and the distance, are unchecked. About a fifth of the library was added after this comparison: most of its magnets, ordered alloys and semimetals, every crystal of over 24 atoms, and those with Pr, Nd or a noble gas.", "properties": {"work of separation": {"bar": "missed, with an error in a change of 1.18 J/m², against a bar of 0.45 and 1.44 for predicting no change", "least_change_taken_as_resolved": "1.45 J/m²"}, "contact potential": {"bar": "missed, with an error in a change of 0.41 eV, against a bar of 0.30 and 0.82 for predicting no change", "least_change_taken_as_resolved": "0.45 eV"}}}, "warnings": ["Under this face, TiAlN₂'s ordered cell has planes with unlike shares of Al and Ti, where a random alloy's are alike. So its bare levels and the values belong to this ordering and ending, and needn't be the alloy's.", "TiAlN₂ is a small ordered cell, which stands for a crystal whose mixed atoms are usually disordered.", "Nothing tests how far the two crystals would react in time, or whether this interface could be grown. Other faces, endings or oxygen contents can give very different values."], "caution": "Some of these results are doubtful; see the notes after them.", "substrate": {"formula": "TiAlN2", "space_group": "P4/mmm", "lattice_lengths_A": [2.923, 2.923, 4.207], "face": "(001)", "cells_in_the_ending": 1, "outer_planes_before_relaxing": "TiN, AlN at 2.1 Å", "on_the_relaxed_bare_face": "each element's outermost atom lies at a depth of 0.0 Å for N, 0.0 Å for Ti and 2.1 Å for Al", "bare_work_function_eV": 1.65}, "film": {"formula": "MoTe2", "space_group": "P2_1/m", "lattice_lengths_A": [6.331, 3.497, 14.167], "face": "(001)", "cells_in_the_ending": 1, "outer_planes_before_relaxing": "Te, Te at 0.6 Å, Mo₂ at 2.1 Å", "on_the_relaxed_bare_face": "each element's outermost atom lies at a depth of 0.0 Å for Te and 2.0 Å for Mo", "note": "The lattice lengths are the unstrained crystal's, and the bare levels the strained film's.", "bare_work_function_eV": 4.68}, "fit": "6 cells of MoTe₂(001) on 15 of TiAlN₂(001), with [130] along [140], in 128.2 Å² and 252 atoms; the film is strained by −1.5% and −2.0% in the plane and +3.0% along its normal", "values": {"work_of_separation_J_per_m2": 1.08, "shortest_distance_across_A": 2.78, "contact_potential_eV": 3.03}, "standard_errors": {"contact_potential_eV": 0.01}, "definitions": {"work_of_separation_J_per_m2": "The energy to part the interface into two relaxed slabs, with the film still strained.", "shortest_distance_across_A": "The shortest distance between an atom of the substrate and one of the film.", "contact_potential_eV": "The film's work function less the substrate's, on the bare faces that join.", "standard_errors": "Rough allowances for tied endings, a field in a slab, charge in r²SCAN's bands or a semimetal's gap on the k-mesh. They aren't statistical, and leave out the method's own error."}, "search": ["the learned potential PET-MAD, with D3's dispersion, relaxed 32 placings of 4 pairs of endings, and has a work of separation of 1.20 J/m² for this one", "TiAlN₂ ends, before relaxing and in one cell of its face, in TiN, AlN at 2.1 Å", "MoTe₂ ends, before relaxing and in one cell of its face, in Te, Te at 0.6 Å, Mo₂ at 2.1 Å", "TiAlN₂'s indices are on its ordered cell's axes, and its (001) is the (100) face of its parent rock salt"], "other_endings": ["in the same DFT with MoTe₂ ending in another arrangement of the same planes, which ranks 0.00 J/m² behind: contact potential +3.01 eV and work of separation 1.08 J/m², with a bare work function of 4.66 eV for MoTe₂ and Te–Ti nearest across (its joined cell's furthest atom, of Te, moved 0.35 Å)", "in the same DFT with TiAlN₂ ending in AlN, TiN at 2.1 Å, which ranks 0.41 J/m² behind: contact potential +2.10 eV and work of separation 0.67 J/m², with a bare work function of 2.58 eV for TiAlN₂ and Te–Al nearest across (its joined cell's furthest atom, of Te, moved 0.75 Å)", "another pair of endings ties with the first, in this ranking or in the potential's alone, so its values could have come first"], "bonding": "shortest distance across 2.78 Å (Te–Ti, the film's atom first); contacts within 1.17 times their covalent radii and 0.7 Å of both atoms' shortest: Te–Ti 10.1 per nm² at 2.78–3.48 Å", "structure": {"cell_A": [[2.923, 11.694, 0.0], [-11.694, -2.923, 0.0], [0.0, 0.0, 38.4]], "symbols": "Al N Ti N Al N Ti N Al N Ti N Al N Ti N Al N Ti N Al N Ti N Al N Ti N Al N Ti N Al N Ti N Al N Ti N Al N Ti N Al N Ti N Al N Ti N Al N Ti N Al N Ti N Al N Ti N Al N Ti N Al N Ti N Al N Ti N Al N Ti N Al N Ti N Al N Ti N Al N Ti N Al N Ti N Al N Ti N Al N Ti N Al N Ti N Al N Ti N Al N Ti N Al N Ti N Al N Ti N Al N Ti N Al N Ti N Al N Ti N Al N Ti N Al N Ti N Al N Ti N Al N Ti N Al N Ti N Al N Ti N Al N Ti N Al N Ti N Al N Ti N Al N Ti N Al N Ti N Te Te Mo Mo Te Te Te Te Mo Mo Te Te Te Te Mo Mo Te Te Te Te Mo Mo Te Te Te Te Mo Mo Te Te Te Te Mo Mo Te Te Te Te Mo Mo Te Te Te Te Mo Mo Te Te Te Te Mo Mo Te Te Te Te Mo Mo Te Te Te Te Mo Mo Te Te Te Te Mo Mo Te Te", "substrate_atoms": 180, "positions_from_the_learned_potential_A": [[-8.77, 0.0, 6.98], [-7.31, 1.46, 6.9], [-7.31, 1.46, 9.06], [-8.77, -0.0, 9.06], [-8.77, 0.0, 11.14], [-7.31, 1.46, 11.14], [-7.31, 1.46, 13.22], [-8.77, -0.0, 13.21], [-8.77, -0.0, 15.31], [-7.3, 1.46, 15.3], [-7.32, 1.47, 17.33], [-8.77, -0.0, 17.3], [-8.77, 2.93, 6.98], [-7.31, 4.39, 6.9], [-7.31, 4.38, 9.06], [-8.77, 2.92, 9.06], [-8.77, 2.92, 11.14], [-7.31, 4.39, 11.14], [-7.31, 4.38, 13.22], [-8.77, 2.92, 13.21], [-8.78, 2.92, 15.28], [-7.31, 4.38, 15.28], [-7.31, 4.39, 17.31], [-8.79, 2.92, 17.23], [-8.77, 5.85, 6.98], [-7.31, 7.31, 6.9], [-7.31, 7.31, 9.06], [-8.77, 5.85, 9.06], [-8.77, 5.85, 11.14], [-7.31, 7.31, 11.14], [-7.31, 7.31, 13.22], [-8.77, 5.85, 13.21], [-8.77, 5.85, 15.3], [-7.31, 7.32, 15.29], [-7.29, 7.31, 17.34], [-8.76, 5.83, 17.31], [-5.85, 0.0, 6.98], [-4.39, 1.46, 6.9], [-4.39, 1.46, 9.06], [-5.85, -0.0, 9.06], [-5.85, 0.0, 11.14], [-4.39, 1.46, 11.14], [-4.39, 1.46, 13.22], [-5.84, 0.0, 13.21], [-5.84, 0.0, 15.32], [-4.39, 1.47, 15.31], [-4.4, 1.47, 17.41], [-5.84, 0.01, 17.32], [-5.85, 2.93, 6.98], [-4.39, 4.39, 6.9], [-4.39, 4.38, 9.06], [-5.85, 2.92, 9.06], [-5.85, 2.92, 11.14], [-4.39, 4.39, 11.14], [-4.38, 4.38, 13.22], [-5.85, 2.92, 13.21], [-5.84, 2.92, 15.31], [-4.38, 4.38, 15.29], [-4.39, 4.39, 17.33], [-5.86, 2.93, 17.31], [-5.85, 5.85, 6.98], [-4.39, 7.31, 6.9], [-4.39, 7.31, 9.06], [-5.85, 5.85, 9.06], [-5.85, 5.85, 11.14], [-4.39, 7.31, 11.14], [-4.38, 7.31, 13.22], [-5.84, 5.85, 13.21], [-5.84, 5.86, 15.28], [-4.37, 7.32, 15.29], [-4.36, 7.33, 17.34], [-5.84, 5.86, 17.24], [-5.85, 8.77, 6.98], [-7.31, -1.46, 6.9], [-7.31, -1.46, 9.06], [-5.85, 8.77, 9.06], [-5.85, 8.77, 11.14], [-7.31, -1.46, 11.14], [-7.31, -1.46, 13.22], [-5.84, 8.77, 13.21], [-5.83, 8.78, 15.31], [-7.31, -1.45, 15.3], [-7.3, -1.44, 17.39], [-5.83, 8.78, 17.31], [-2.92, 0.0, 6.98], [-1.47, 1.46, 6.9], [-1.46, 1.46, 9.06], [-2.92, -0.0, 9.06], [-2.92, 0.0, 11.14], [-1.46, 1.46, 11.14], [-1.46, 1.46, 13.22], [-2.92, -0.0, 13.21], [-2.93, 0.01, 15.31], [-1.47, 1.46, 15.29], [-1.47, 1.45, 17.36], [-2.92, -0.0, 17.28], [-2.92, 2.93, 6.98], [-1.47, 4.39, 6.9], [-1.46, 4.38, 9.06], [-2.92, 2.92, 9.06], [-2.92, 2.92, 11.14], [-1.46, 4.39, 11.14], [-1.46, 4.38, 13.22], [-2.92, 2.92, 13.21], [-2.92, 2.91, 15.32], [-1.47, 4.38, 15.3], [-1.48, 4.38, 17.38], [-2.94, 2.92, 17.32], [-2.92, 5.85, 6.98], [-1.47, 7.31, 6.9], [-1.46, 7.31, 9.06], [-2.92, 5.85, 9.06], [-2.92, 5.85, 11.14], [-1.46, 7.31, 11.14], [-1.46, 7.31, 13.22], [-2.92, 5.85, 13.21], [-2.92, 5.84, 15.31], [-1.45, 7.3, 15.3], [-1.45, 7.3, 17.34], [-2.92, 5.85, 17.3], [-2.92, 8.77, 6.98], [-1.47, 10.23, 6.9], [-1.46, 10.23, 9.06], [-2.92, 8.77, 9.06], [-2.92, 8.77, 11.14], [-1.46, 10.23, 11.14], [-1.46, 10.23, 13.22], [-2.92, 8.77, 13.21], [-2.92, 8.79, 15.3], [-1.45, 10.24, 15.29], [-1.44, 10.23, 17.37], [-2.9, 8.79, 17.26], [-0.0, 0.0, 6.98], [-10.24, -1.46, 6.9], [-10.23, -1.46, 9.06], [2.92, 11.69, 9.06], [0.0, 0.0, 11.14], [-10.23, -1.46, 11.14], [-10.23, -1.46, 13.22], [-8.77, 8.77, 13.21], [-8.77, 8.77, 15.31], [-10.22, -1.47, 15.3], [-10.23, -1.48, 17.34], [-8.76, 8.75, 17.29], [-0.0, 2.93, 6.98], [-10.24, 1.46, 6.9], [-10.23, 1.46, 9.06], [-0.0, 2.92, 9.06], [0.0, 2.92, 11.14], [-10.23, 1.46, 11.14], [-10.23, 1.46, 13.22], [-0.0, 2.92, 13.21], [-0.01, 2.92, 15.3], [-10.24, 1.45, 15.29], [-10.25, 1.44, 17.34], [-0.02, 2.9, 17.26], [-0.0, 5.85, 6.98], [1.46, 7.31, 6.9], [1.46, 7.31, 9.06], [-0.0, 5.85, 9.06], [0.0, 5.85, 11.14], [1.46, 7.31, 11.14], [1.46, 7.31, 13.22], [-0.0, 5.84, 13.21], [-0.0, 5.83, 15.31], [1.46, 7.31, 15.29], [1.46, 7.29, 17.34], [-0.01, 5.83, 17.31], [-0.0, 8.77, 6.98], [1.46, 10.23, 6.9], [1.46, 10.23, 9.06], [-0.0, 8.77, 9.06], [0.0, 8.77, 11.14], [1.46, 10.23, 11.14], [1.46, 10.23, 13.22], [0.0, 8.77, 13.21], [0.0, 8.77, 15.31], [1.47, 10.22, 15.3], [1.48, 10.21, 17.35], [0.02, 8.76, 17.29], [-5.05, 9.43, 31.5], [-4.09, 6.03, 30.96], [-5.81, 7.75, 29.53], [-1.79, 6.17, 29.33], [-3.51, 7.89, 27.93], [-6.93, 8.87, 27.36], [-5.23, 7.16, 24.34], [-9.13, -1.14, 23.79], [-4.52, 8.83, 22.35], [-4.07, 6.0, 22.21], [-6.8, 8.68, 20.76], [-3.44, 7.65, 20.23], [-7.49, 6.99, 31.5], [-6.53, 3.59, 30.96], [-8.24, 5.31, 29.53], [-4.23, 3.73, 29.33], [-5.94, 5.45, 27.93], [2.33, 9.36, 27.36], [-7.67, 4.74, 24.36], [-8.65, 8.16, 23.76], [-6.92, 6.41, 22.38], [-6.49, 3.55, 22.27], [-9.21, 6.28, 20.78], [-5.77, 5.19, 20.3], [-5.54, 0.17, 31.5], [-1.65, 8.47, 30.96], [-6.29, -1.51, 29.53], [0.64, 8.61, 29.33], [-1.07, 10.32, 27.93], [-7.42, -0.38, 27.36], [-2.79, 9.58, 24.29], [-6.66, 1.27, 23.84], [-5.0, -0.41, 22.32], [-1.68, 8.44, 22.13], [-7.28, -0.59, 20.74], [-0.97, 10.15, 20.2], [1.77, 7.48, 31.5], [-8.96, 1.16, 30.96], [1.02, 5.8, 29.53], [-6.67, 1.3, 29.33], [-8.38, 3.01, 27.93], [-0.11, 6.92, 27.36], [-10.09, 2.3, 24.34], [0.6, 8.65, 23.75], [-9.35, 3.99, 22.38], [-8.92, 1.15, 22.22], [0.08, 6.79, 20.76], [-8.13, 2.84, 20.3], [-0.66, 5.04, 31.5], [0.3, 1.65, 30.96], [-1.42, 3.36, 29.53], [-9.1, -1.14, 29.33], [-10.82, 0.58, 27.93], [-2.54, 4.49, 27.36], [-0.82, 2.78, 24.29], [-1.79, 6.2, 23.79], [-0.07, 4.5, 22.35], [0.31, 1.66, 22.14], [-2.34, 4.35, 20.73], [-10.57, 0.5, 20.24], [-3.1, 2.61, 31.5], [0.78, 10.9, 30.96], [-3.86, 0.93, 29.53], [-8.61, 8.12, 29.33], [-1.56, 1.07, 27.93], [-4.98, 2.05, 27.36], [-3.27, 0.34, 24.27], [-4.2, 3.73, 23.83], [-2.52, 2.07, 22.32], [0.78, 10.93, 22.11], [-4.81, 1.87, 20.73], [-1.39, 0.97, 20.19]], "relaxed_positions_A": [[-8.77, 0.0, 6.98], [-7.31, 1.46, 6.9], [-7.31, 1.46, 9.06], [-8.77, -0.0, 9.06], [-8.77, 0.0, 11.14], [-7.31, 1.46, 11.14], [-7.28, 1.44, 13.24], [-8.78, 0.01, 13.22], [-8.77, 0.0, 15.35], [-7.3, 1.45, 15.32], [-7.33, 1.48, 17.43], [-8.77, 0.0, 17.34], [-8.77, 2.93, 6.98], [-7.31, 4.39, 6.9], [-7.31, 4.38, 9.06], [-8.77, 2.92, 9.06], [-8.77, 2.92, 11.14], [-7.31, 4.39, 11.14], [-7.32, 4.4, 13.24], [-8.77, 2.91, 13.22], [-8.78, 2.91, 15.31], [-7.31, 4.39, 15.31], [-7.32, 4.38, 17.4], [-8.8, 2.92, 17.25], [-8.77, 5.85, 6.98], [-7.31, 7.31, 6.9], [-7.31, 7.31, 9.06], [-8.77, 5.85, 9.06], [-8.77, 5.85, 11.14], [-7.31, 7.31, 11.14], [-7.32, 7.32, 13.25], [-8.76, 5.84, 13.22], [-8.76, 5.84, 15.34], [-7.31, 7.32, 15.32], [-7.3, 7.32, 17.42], [-8.76, 5.83, 17.33], [-5.85, 0.0, 6.98], [-4.39, 1.46, 6.9], [-4.39, 1.46, 9.06], [-5.85, -0.0, 9.06], [-5.85, 0.0, 11.14], [-4.39, 1.46, 11.14], [-4.4, 1.47, 13.24], [-5.84, -0.0, 13.22], [-5.84, 0.0, 15.38], [-4.39, 1.47, 15.34], [-4.4, 1.48, 17.52], [-5.84, 0.01, 17.38], [-5.85, 2.93, 6.98], [-4.39, 4.39, 6.9], [-4.39, 4.38, 9.06], [-5.85, 2.92, 9.06], [-5.85, 2.92, 11.14], [-4.39, 4.39, 11.14], [-4.36, 4.36, 13.24], [-5.86, 2.93, 13.22], [-5.84, 2.92, 15.35], [-4.38, 4.38, 15.33], [-4.42, 4.4, 17.44], [-5.86, 2.93, 17.35], [-5.85, 5.85, 6.98], [-4.39, 7.31, 6.9], [-4.39, 7.31, 9.06], [-5.85, 5.85, 9.06], [-5.85, 5.85, 11.14], [-4.39, 7.31, 11.14], [-4.39, 7.32, 13.24], [-5.84, 5.84, 13.22], [-5.84, 5.85, 15.32], [-4.38, 7.32, 15.31], [-4.36, 7.33, 17.42], [-5.85, 5.87, 17.27], [-5.85, 8.77, 6.98], [-7.31, -1.46, 6.9], [-7.31, -1.46, 9.06], [-5.85, 8.77, 9.06], [-5.85, 8.77, 11.14], [-7.31, -1.46, 11.14], [-7.32, -1.44, 13.25], [-5.84, 8.77, 13.22], [-5.83, 8.78, 15.36], [-7.3, -1.45, 15.33], [-7.3, -1.43, 17.48], [-5.83, 8.78, 17.35], [-2.92, 0.0, 6.98], [-1.47, 1.46, 6.9], [-1.46, 1.46, 9.06], [-2.92, -0.0, 9.06], [-2.92, 0.0, 11.14], [-1.46, 1.46, 11.14], [-1.48, 1.47, 13.24], [-2.92, -0.0, 13.22], [-2.94, 0.01, 15.34], [-1.47, 1.46, 15.31], [-1.47, 1.44, 17.42], [-2.92, -0.01, 17.33], [-2.92, 2.93, 6.98], [-1.47, 4.39, 6.9], [-1.46, 4.38, 9.06], [-2.92, 2.92, 9.06], [-2.92, 2.92, 11.14], [-1.46, 4.39, 11.14], [-1.48, 4.39, 13.24], [-2.92, 2.92, 13.22], [-2.93, 2.92, 15.38], [-1.48, 4.38, 15.33], [-1.5, 4.38, 17.49], [-2.94, 2.92, 17.38], [-2.92, 5.85, 6.98], [-1.47, 7.31, 6.9], [-1.46, 7.31, 9.06], [-2.92, 5.85, 9.06], [-2.92, 5.85, 11.14], [-1.46, 7.31, 11.14], [-1.44, 7.28, 13.25], [-2.94, 5.86, 13.22], [-2.93, 5.84, 15.35], [-1.46, 7.3, 15.32], [-1.45, 7.3, 17.4], [-2.93, 5.84, 17.34], [-2.92, 8.77, 6.98], [-1.47, 10.23, 6.9], [-1.46, 10.23, 9.06], [-2.92, 8.77, 9.06], [-2.92, 8.77, 11.14], [-1.46, 10.23, 11.14], [-1.47, 10.25, 13.24], [-2.92, 8.77, 13.22], [-2.92, 8.79, 15.33], [-1.46, 10.24, 15.32], [-1.44, 10.23, 17.45], [-2.9, 8.79, 17.3], [-0.0, 0.0, 6.98], [-10.24, -1.46, 6.9], [-10.23, -1.46, 9.06], [2.92, 11.69, 9.06], [0.0, 0.0, 11.14], [-10.23, -1.46, 11.14], [-10.21, -1.48, 13.25], [-8.78, 8.78, 13.22], [-8.77, 8.77, 15.33], [-10.22, -1.47, 15.32], [-10.22, -1.47, 17.4], [-8.76, 8.76, 17.32], [-0.0, 2.93, 6.98], [-10.24, 1.46, 6.9], [-10.23, 1.46, 9.06], [-0.0, 2.92, 9.06], [0.0, 2.92, 11.14], [-10.23, 1.46, 11.14], [-10.25, 1.47, 13.24], [0.0, 2.91, 13.22], [-0.02, 2.92, 15.33], [-10.25, 1.45, 15.31], [-10.26, 1.43, 17.43], [-0.02, 2.91, 17.31], [-0.0, 5.85, 6.98], [1.46, 7.31, 6.9], [1.46, 7.31, 9.06], [-0.0, 5.85, 9.06], [0.0, 5.85, 11.14], [1.46, 7.31, 11.14], [1.44, 7.32, 13.25], [0.0, 5.84, 13.22], [-0.01, 5.82, 15.36], [1.45, 7.31, 15.32], [1.45, 7.29, 17.41], [-0.01, 5.82, 17.35], [-0.0, 8.77, 6.98], [1.46, 10.23, 6.9], [1.46, 10.23, 9.06], [-0.0, 8.77, 9.06], [0.0, 8.77, 11.14], [1.46, 10.23, 11.14], [1.48, 10.21, 13.25], [-0.01, 8.78, 13.22], [-0.0, 8.77, 15.34], [1.47, 10.22, 15.32], [1.49, 10.21, 17.4], [0.01, 8.75, 17.33], [-5.82, 10.22, 31.57], [-4.86, 6.82, 31.02], [-6.57, 8.54, 29.6], [-2.56, 6.96, 29.39], [-4.27, 8.68, 27.99], [-7.7, 9.66, 27.42], [-5.23, 7.17, 24.32], [-9.11, -1.1, 23.7], [-4.51, 8.82, 22.32], [-4.0, 6.03, 22.21], [-6.81, 8.66, 20.72], [-3.43, 7.64, 20.19], [-8.25, 7.78, 31.57], [-7.29, 4.39, 31.02], [-9.01, 6.1, 29.6], [-5.0, 4.52, 29.39], [-6.71, 6.24, 27.99], [1.56, 10.15, 27.42], [-7.66, 4.74, 24.32], [-8.59, 8.12, 23.8], [-6.87, 6.38, 22.34], [-6.5, 3.51, 22.23], [-9.18, 6.32, 20.73], [-5.65, 5.13, 20.29], [-6.3, 0.96, 31.57], [-2.42, 9.26, 31.02], [-7.06, -0.72, 29.6], [-0.12, 9.4, 29.39], [-1.84, 11.11, 27.99], [-8.18, 0.41, 27.42], [-2.81, 9.55, 24.3], [-6.59, 1.26, 23.84], [-4.94, -0.47, 22.36], [-1.77, 8.31, 22.15], [-7.23, -0.59, 20.72], [-0.88, 10.08, 20.3], [1.01, 8.27, 31.57], [-9.73, 1.95, 31.02], [0.25, 6.59, 29.6], [-7.43, 2.09, 29.39], [-9.15, 3.81, 27.99], [-0.87, 7.71, 27.42], [-10.03, 2.34, 24.31], [0.61, 8.66, 23.65], [-9.3, 4.01, 22.31], [-8.77, 1.27, 22.2], [0.1, 6.77, 20.74], [-8.07, 2.88, 20.19], [-1.43, 5.84, 31.57], [-0.47, 2.44, 31.02], [-2.19, 4.15, 29.6], [-9.87, -0.35, 29.39], [-11.58, 1.37, 27.99], [-3.31, 5.28, 27.42], [-0.8, 2.78, 24.31], [-1.75, 6.14, 23.82], [-0.0, 4.46, 22.37], [0.25, 1.56, 22.16], [-2.27, 4.36, 20.71], [-10.49, 0.43, 20.3], [-3.87, 3.4, 31.57], [0.02, 11.69, 31.02], [-4.62, 1.72, 29.6], [-9.38, 8.91, 29.39], [-2.33, 1.86, 27.99], [-5.75, 2.84, 27.42], [-3.24, 0.36, 24.28], [-4.18, 3.72, 23.79], [-2.48, 2.08, 22.31], [0.92, 11.03, 22.14], [-4.77, 1.83, 20.72], [-1.38, 0.99, 20.16]], "largest_force_eV_per_A": 0.08}, "notes_on_the_results": {"warnings": ["MoTe₂ has few states at its Fermi level, which its faces, strain or doping can therefore move, and it's calculated without spin–orbit coupling."]}, "run_times": ["structure search with the learned potential PET-MAD and D3 (252 atoms): 370 s on 16 vCPUs (AMD EPYC).", "r²SCAN+rVV10 relaxation of a slab in our DFT code, 7 runs (72 to 252 atoms): 98 to 2,104 s each on 16 vCPUs (AMD EPYC, Intel Xeon).", "r²SCAN+rVV10 single point of a slab in our DFT code, 3 runs (252 atoms): 310 to 465 s each on 60 vCPUs (AMD EPYC).", "r²SCAN+rVV10 single point of a slab in our DFT code, 4 runs (72 to 180 atoms): 195 to 290 s each on 16 vCPUs (AMD EPYC, Intel Xeon)."]}